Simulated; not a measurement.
{"formula": "RuP2O7", "space_group": "P-1", "property": "lattice thermal conductivity", "of": {"temperature_K": 300}, "method": {"name": "the phonons' Boltzmann equation with three-phonon, four-phonon and isotope scattering but none by spins, and wave-like tunnelling between branches, on forces from r²SCAN", "program": "The DFT code, phono3py 4.13 and FourPhonon 1.3, with our own scripts for the force constants", "known_error": "In our test of r²SCAN near 300 K on 44 crystals that are bonded in three dimensions, it lay typically 13% above single crystals' measured values and 50% above polycrystals', and one in ten was off by a factor of 2. None of those was a metal or a magnet, or held hydrogen."}, "notes": ["The crystal is taken as perfectly ordered, and any mixing of its elements on one kind of site, as in a solid solution, would usually lower the conductivity, and greatly if their masses differ widely.", "The conductivity is a mean over directions, for the perfect lattice as it is at 0 K, whether or not that survives to this temperature.", "The force constants were fitted to the forces in 70 randomly displaced supercells, with Born charges found by perturbation theory with PBEsol+U, on the crystal as relaxed in that, with a U of 3.5 eV on Ru.", "The forces are those of the antiferromagnetic state that was calculated, at 0 K. Heat that the spins carry is left out, and so is their scattering of phonons. That scattering would lower the lattice's part, above all where the spins are disordered. In our test at 300 K, MnF₂, MnO and MnTe, and NiO and Fe₂O₃ with a U, came out at 0.7 to 1.4 times their measured conductivities, but Cr₂O₃ at 3.4 times.", "The strongest bonds set the cubic forces' share, which says little of a loosely held atom.", "The carriers' medians are weighted by the heat that each mode carries, and that of the free path needn't be the product of the other two. These medians follow whichever modes still carry the heat, so more scattering can raise them.", "Branches are counted from the lowest at each wavevector.", "The phonons' mesh has 315 wavevectors, and a listed mode's share of the heat is that of all its equivalent wavevectors together. The modes nearest Γ also stand for the longer waves that the mesh misses, so their shares, and those of the lowest frequencies, depend on the mesh. The four-phonon rates are sampled at random, so the lifetime and share of a mode that is scattered mostly that way can be far off.", "Tunnelling between branches is in the conductivity, and is left out of the shares of the heat and of the medians.", "An element's sites are numbered in the order in which the structure lists them.", "The heat capacity and the diffusivity too are the vibrations' alone.", "Wavevectors q are in the reciprocal axes of the conventional cell.", "The remaining notes are on the crystal's structure and ground state.", "r²SCAN can choose the wrong magnetic order, or give one to a crystal that really has none."], "caution": "The crystal's structure or ground state is in some doubt; see the notes after the results.", "values": {"conductivity_W_per_m_K": 8.1, "conductivity_by_axis_W_per_m_K": {"a": 10, "b": 8.5, "c": 7.1}, "principal_conductivities_W_per_m_K": [5.7, 7.6, 11], "isotopically_pure_conductivity_W_per_m_K": 8.2, "conductivity_in_100_nm_grains_W_per_m_K": 5.1, "conductivity_by_axis_within_one_100_nm_grain_W_per_m_K": {"a": 6.4, "b": 5.2, "c": 4.4}, "frequency_below_which_heat_is_carried_in_100_nm_grains_cm-1": {"50%": 90, "90%": 232}, "percent_of_heat_by_the_lowest_three_branches_in_100_nm_grains": 56, "lattice_thermal_diffusivity_mm2_per_s": 3.9, "isochoric_heat_capacity_MJ_per_m3_K": 2.06, "heat_carriers": {"median_free_path_nm": 51, "median_speed_km_per_s": 3.5, "median_lifetime_ps": 13, "percent_of_heat_capacity_that_carries_half_the_heat": 0.86}, "frequency_below_which_heat_is_carried_cm-1": {"50%": 65, "90%": 180}, "percent_of_heat_by_frequency_cm-1": {"0 to 50": 37, "50 to 100": 33, "100 to 150": 14, "150 to 200": 8, "200 to 250": 3, "250 to 300": 2, "over 300": 4}, "percent_of_heat_by_branch": {"1": 23, "2": 29, "3": 19, "4": 4, "5": 4, "6": 3, "7 to 60": 18}, "modes_that_carry_the_most_heat": [{"branch": 2, "at": "q = (0, 0, 1/5)", "equivalent_wavevectors": 2, "frequency_cm-1": 44, "speed_km_per_s": 5.5, "lifetime_ps": 48, "percent_of_heat": 4.0}, {"branch": 3, "at": "q = (0, 1/7, 0)", "equivalent_wavevectors": 2, "frequency_cm-1": 41, "speed_km_per_s": 6.3, "lifetime_ps": 31, "percent_of_heat": 2.7}, {"branch": 2, "at": "q = (1/9, −1/7, 0)", "equivalent_wavevectors": 2, "frequency_cm-1": 48, "speed_km_per_s": 4.9, "lifetime_ps": 44, "percent_of_heat": 2.5}, {"branch": 3, "at": "q = (1/9, 0, 0)", "equivalent_wavevectors": 2, "frequency_cm-1": 52, "speed_km_per_s": 6.6, "lifetime_ps": 24, "percent_of_heat": 2.5}, {"branch": 2, "at": "q = (0, 1/7, 0)", "equivalent_wavevectors": 2, "frequency_cm-1": 32, "speed_km_per_s": 5.4, "lifetime_ps": 40, "percent_of_heat": 2.5}, {"branch": 3, "at": "q = (0, 0, 1/5)", "equivalent_wavevectors": 2, "frequency_cm-1": 46, "speed_km_per_s": 6.0, "lifetime_ps": 24, "percent_of_heat": 2.3}, {"branch": 3, "at": "q = (1/9, −1/7, 0)", "equivalent_wavevectors": 2, "frequency_cm-1": 64, "speed_km_per_s": 6.6, "lifetime_ps": 22, "percent_of_heat": 2.2}, {"branch": 2, "at": "q = (1/9, 0, 0)", "equivalent_wavevectors": 2, "frequency_cm-1": 31, "speed_km_per_s": 4.6, "lifetime_ps": 35, "percent_of_heat": 1.8}], "heat_capacity_weighted_anharmonic_linewidth_percent_of_frequency": 1.2, "cubic_forces_at_classical_thermal_displacements_percent_of_harmonic": 13, "four_phonon_percent_of_heat_carrying_phonons_scattering": 16, "tunnelling_percent_of_conductivity": 4}, "structure": {"cell": {"a": 4.809, "b": 6.881, "c": 7.978, "alpha": 91.79, "beta": 92.15, "gamma": 107.31}, "sites": [["Ru", "1a", 0, 0, 0], ["Ru", "1h", 0.5, 0.5, 0.5], ["P", "2i", 0.0387, 0.6478, 0.2692], ["P", "2i", 0.3829, 0.7457, 0.8135], ["O", "2i", 0.116, 0.3308, 0.571], ["O", "2i", 0.13, 0.8409, 0.1734], ["O", "2i", 0.1789, 0.5234, 0.8527], ["O", "2i", 0.1992, 0.8919, 0.8295], ["O", "2i", 0.3088, 0.5796, 0.3034], ["O", "2i", 0.3703, 0.2212, 0.0546], ["O", "2i", 0.4698, 0.7427, 0.6318]], "relaxed_in": "r²SCAN", "starting_structure": "a calculated one from the Open Quantum Materials Database"}, "ground_state": {"method": "r²SCAN", "program": "dft", "energy_above_hull_meV_per_atom": 0, "magnetic_order": "antiferromagnetic"}, "notes_on_the_results": {"notes": ["The direction of the lowest principal value lies 41° from the normal to a and c.", "The conductivity would be 23% higher without four-phonon scattering, and 2% lower in the relaxation-time approximation.", "Our own correction for the longest sound waves, which phono3py's mesh samples poorly, gives 16% of the conductivity.", "The grains' walls are taken to scatter every phonon. The conductivity in grains includes 0.29 W/(m K) of tunnelling, which was calculated again with the walls' scattering added to the modes' widths. The values by axis within one grain include tunnelling.", "Tunnelling isn't calculated again for the mean values without four-phonon scattering and with one isotope of each element, but is held at 0.28 W/(m K).", "By the fitted force constants, the lowest optical mode at Γ is 86 cm⁻¹, with 77% of its kinetic energy on O (27% on O4 and 15% on O6) and 23% on P (15% on P2); and the lowest mode of the waves that double the cell, at q = (0, 1/2, 1/2), is 52 cm⁻¹, with 45% of its kinetic energy on Ru (27% on Ru2 and 18% on Ru1), 41% on O and 14% on P. A mode can be low because its atoms are heavy, so these shares needn't show which atom is held most loosely.", "A separate calculation of its harmonic spectrum, by frozen waves, found no imaginary mode at its own wavevectors.", "The remaining notes are on the crystal's structure and ground state.", "Without a U, the gap in r²SCAN of a compound with moments on an open d shell can be several times too narrow.", "The ground state leaves out spin–orbit coupling, which is strong on Ru, and can change or remove the moments, and with them the order and any gap."]}, "run_times": {"this_property": ["Drawing of randomly displaced supercells: 6 s on 4 vCPUs (AMD EPYC).", "r²SCAN single point, 74 runs (spin-polarised): from 38 s (120 atoms, 4 k-points) to 6.1 min (200 atoms, 6 k-points) on 16 vCPUs (AMD EPYC), summing to 2.6 h.", "PBEsol+U single point, 3 runs (40 atoms, spin-polarised): from 13 s (24 k-points) to 28 s (90 k-points) on 16 vCPUs (AMD EPYC), summing to 63 s.", "PBEsol+U search for the lowest filling of the orbitals (40 atoms, 8 k-points, spin-polarised, light settings): 3.2 min on 4 vCPUs (AMD EPYC).", "PBEsol+U relaxation (40 atoms, 24 k-points, spin-polarised, 8 steps): 35 s on 16 vCPUs (AMD EPYC).", "PBEsol+U single point with band energies, 2 runs (40 atoms, 90 k-points, spin-polarised): 35 s (bands at 7 k-points) and 42 s (bands at 106 k-points) on 16 vCPUs (AMD EPYC).", "PBEsol+U DFPT permittivity and Born charges with their ground state (40 atoms, 36 k-points, further k-points of its own for the field's response, spin-polarised): 2.7 min on 16 vCPUs (AMD EPYC).", "phono3py and FourPhonon, phonon Boltzmann transport with three-phonon scattering and randomly sampled four-phonon processes, after a fit of force constants to given forces (20 atoms, 315 three-phonon q-points): 18 min on 16 vCPUs (AMD EPYC).", "Together these used 48 vCPU-hours."]}}